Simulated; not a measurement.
{"formula": "Ce2Pt8P", "space_group": "Amm2", "property": "a calculation that gave no result", "of": {"calculation": "magnetocrystalline anisotropy", "settings": {"functional": "r2SCAN", "self-consistent": false}}, "method": {"name": "magnetocrystalline anisotropy, for the crystal as relaxed in r²SCAN", "program": "dft"}, "notes": ["The remaining notes are on the crystal's structure and ground state.", "r²SCAN leaves the 4f electron of trivalent Ce at the Fermi level, which can make an insulator a metal. A partly filled 4f shell has several states in r²SCAN, and a calculation can end in one that is up to 0.1 eV per atom above the lowest.", "r²SCAN can give a metal moments that are too large, or that the real one lacks, and can choose the wrong order."], "caution": "The crystal's structure or ground state is in some doubt; see the notes after the results.", "structure": {"cell": {"a": 4.272, "b": 17.46, "c": 5.42}, "sites": [["Ce", "4d", 0, 0.1244, 0], ["Pt", "2a", 0, 0, 0.4898], ["Pt", "2b", 0.5, 0, 0.8636], ["Pt", "4d", 0, 0.2008, 0.5024], ["Pt", "4e", 0.5, 0.1097, 0.4949], ["Pt", "4e", 0.5, 0.247, 0.7592], ["P", "2b", 0.5, 0, 0.2717]], "relaxed_in": "r²SCAN", "starting_structure": "a calculated one from the Materials Project"}, "ground_state": {"method": "r²SCAN", "program": "dft", "energy_above_hull_meV_per_atom": 0, "magnetic_order": "ferromagnetic", "kind_of_order_is_decided_in_this_method": false}, "notes_on_the_results": {"notes": ["The anisotropy is not settled, since the spins' response to spin–orbit coupling could not be solved.", "The remaining notes are on the crystal's structure and ground state.", "The magnetic order is undecided, since the lowest states are too close to rank with confidence."]}, "run_times": {"this_calculation": ["r²SCAN single point with force-theorem magnetic anisotropy, stopped by an error (11 atoms, 256 k-points, spin-polarised): 9.1 min on 16 vCPUs (AMD EPYC)."]}}